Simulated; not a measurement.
{"formula": "NiPd2Cu6", "space_group": "C2/m", "property": "magnetic moments under pressure", "method": {"name": "r²SCAN, from cells of slightly less and more volume with the shape and atoms relaxed, at 0 K", "program": "dft", "known_error": "In our tests of r²SCAN on three strongly magnetic metals, the net moment's fall with pressure was within 12% of the measured one in two of them, but three times too small in YFe₂, and in 29 crystals whose d ln m/d ln V was 1 or more, another meta-GGA found no magnetic order in half, and typically differed by a factor of two in the rest."}, "notes": ["The remaining notes are on the crystal's structure and ground state.", "r²SCAN can give a metal moments that are too large, or that the real one lacks, and can choose the wrong order."], "structure": {"cell": {"a": 10.94, "b": 3.628, "c": 5.817, "beta": 108.38}, "sites": [["Ni", "2a", 0, 0, 0], ["Pd", "4i", 0.4429, 0, 0.6726], ["Cu", "4i", 0.1159, 0, 0.6763], ["Cu", "4i", 0.2236, 0, 0.3271], ["Cu", "4i", 0.3309, 0, 0.0014]], "relaxed_in": "r²SCAN", "starting_structure": "a calculated one from the Alexandria database"}, "values": {"log_moment_slope_with_log_volume": 2.74, "hydrostatic_bulk_modulus_GPa": 171}, "ground_state": {"method": "r²SCAN", "program": "dft", "energy_above_hull_meV_per_atom": 45, "magnetic_order": "antiferromagnetic"}, "notes_on_the_results": {"notes": ["With 2% less and more volume (steps of 0.02 in ln V), and the shape and atoms relaxed, in the same magnetic order, the pressure changes by +3.60 and −3.24 GPa, which is a bulk modulus of 171 GPa. Each 1% of volume changes a by 0.33%, b by 0.34% and c by 0.33%, and the angles too.", "The integral of the spin density's size, which is 0.10 μB per atom, changes by −5.59% when squeezed and by +5.35% when stretched, so d ln m/d ln V is 2.74."]}, "run_times": {"this_property": ["r²SCAN relaxation in a fixed cell, 9 runs (18 atoms, 432 k-points, spin-polarised): from 99 s (1 step) to 2.5 min (3 steps) on 16 vCPUs (Intel Xeon), summing to 19 min."]}}